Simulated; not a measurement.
{"formula": "MnSO3·3H2O", "space_group": "P2_12_12_1", "property": "electric field gradients and quadrupole couplings", "method": {"name": "r²SCAN+U+rVV10 (U = 1.7 eV on Mn)", "program": "dft", "known_error": "In our tests on 74 crystals, none a known magnet or with a U, 83 quadrupole couplings lay typically 10% from the measured ones, but small ones can be far off, and in four salts with nearly degenerate d orbitals Fe's Mössbauer splittings were mostly 1.6 to 3 times too large."}, "notes": ["The gradients are for atoms at rest. Vzz is the tensor's principal value of largest size. A coupling is the size of eQVzz/h, for the isotope's tabulated quadrupole moment Q (Stone, IAEA, INDC(NDS)-0833, 2021). A site's number counts its element's sites in the structure's order.", "The gradients are those of the magnetic state, whose order, uneven filling of the orbitals or slight distortion can give a site a gradient or an asymmetry that the structure's symmetry forbids. Where it makes a site's atoms differ, the largest is given. An NQR line leaves out the hyperfine field of that order, which would split it.", "Our tests had no ²H. Where water or a CH₃, NH₃ or NH₄ group turns, a measured coupling is an average, and can be far smaller.", "The remaining notes are on the crystal's structure and ground state.", "In our tests on oxides of divalent Mn or Ni, the gap in r²SCAN with a U was mostly too narrow, by up to 1.8 eV.", "r²SCAN+U+rVV10 can choose the wrong magnetic order, or give one to a crystal that really has none."], "caution": "Some of these results are doubtful; see the notes after them.", "values": {"sites": {"Mn": {"Vzz_1e21_V_per_m2": -1.1, "asymmetry": 0.14, "Vzz_axis": "towards a neighbouring O", "isotope": "55Mn", "quadrupole_coupling_size_MHz": 8.76, "highest_NQR_line_MHz": 2.62}, "H1": {"Vzz_1e21_V_per_m2": 3.05, "asymmetry": 0.1, "isotope": "2H", "quadrupole_coupling_size_MHz": 0.211, "highest_NQR_line_MHz": 0.163}, "H2": {"Vzz_1e21_V_per_m2": 2.93, "asymmetry": 0.09, "isotope": "2H", "quadrupole_coupling_size_MHz": 0.203, "highest_NQR_line_MHz": 0.157}, "H3": {"Vzz_1e21_V_per_m2": 2.85, "asymmetry": 0.14, "isotope": "2H", "quadrupole_coupling_size_MHz": 0.197, "highest_NQR_line_MHz": 0.155}, "H4": {"Vzz_1e21_V_per_m2": 3.72, "asymmetry": 0.13, "isotope": "2H", "quadrupole_coupling_size_MHz": 0.257, "highest_NQR_line_MHz": 0.201}, "H5": {"Vzz_1e21_V_per_m2": 3.44, "asymmetry": 0.14, "isotope": "2H", "quadrupole_coupling_size_MHz": 0.237, "highest_NQR_line_MHz": 0.186}, "H6": {"Vzz_1e21_V_per_m2": 3.16, "asymmetry": 0.11, "isotope": "2H", "quadrupole_coupling_size_MHz": 0.218, "highest_NQR_line_MHz": 0.17}, "S": {"Vzz_1e21_V_per_m2": -21.0, "asymmetry": 0.05, "isotope": "33S", "quadrupole_coupling_size_MHz": 35.2, "highest_NQR_line_MHz": 17.6}, "O1": {"Vzz_1e21_V_per_m2": -11.1, "asymmetry": 0.87, "isotope": "17O", "quadrupole_coupling_size_MHz": 6.86, "highest_NQR_line_MHz": 1.85}, "O2": {"Vzz_1e21_V_per_m2": -11.0, "asymmetry": 0.84, "isotope": "17O", "quadrupole_coupling_size_MHz": 6.82, "highest_NQR_line_MHz": 1.85}, "O3": {"Vzz_1e21_V_per_m2": 12.3, "asymmetry": 0.15, "isotope": "17O", "quadrupole_coupling_size_MHz": 7.61, "highest_NQR_line_MHz": 2.27}, "O4": {"Vzz_1e21_V_per_m2": 12.5, "asymmetry": 0.28, "isotope": "17O", "quadrupole_coupling_size_MHz": 7.72, "highest_NQR_line_MHz": 2.28}, "O5": {"Vzz_1e21_V_per_m2": -14.9, "asymmetry": 0.68, "isotope": "17O", "quadrupole_coupling_size_MHz": 9.2, "highest_NQR_line_MHz": 2.57}, "O6": {"Vzz_1e21_V_per_m2": 12.1, "asymmetry": 0.21, "isotope": "17O", "quadrupole_coupling_size_MHz": 7.48, "highest_NQR_line_MHz": 2.23}}}, "structure": {"cell": {"a": 5.587, "b": 9.466, "c": 9.603}, "sites": [["Mn", "4a", 0.2441, 0.1861, 0.2729], ["H", "4a", -0.0001, 0.7441, 0.5386], ["H", "4a", 0.0111, 0.6031, 0.6259], ["H", "4a", 0.0245, 0.4032, 0.1339], ["H", "4a", 0.1707, 0.972, 0.0659], ["H", "4a", 0.0628, 0.0382, 0.6167], ["H", "4a", 0.1803, 0.7914, 0.3476], ["S", "4a", 0.2393, 0.3421, 0.5615], ["O", "4a", -0.0107, 0.7069, 0.6348], ["O", "4a", 0.0073, 0.7996, 0.3666], ["O", "4a", 0.0106, 0.427, 0.599], ["O", "4a", 0.0566, 0.5778, 0.1342], ["O", "4a", 0.2152, 0.9895, 0.6325], ["O", "4a", 0.2242, 0.6286, 0.9057]], "relaxed_in": "r²SCAN+U+rVV10 (U = 1.7 eV on Mn)", "starting_structure": "a measured one from the Crystallography Open Database"}, "ground_state": {"method": "r²SCAN+U+rVV10", "program": "dft", "energy_above_hull_meV_per_atom": 30, "magnetic_order": "antiferromagnetic"}, "notes_on_the_results": {"notes": ["Among the atoms of Mn, Vzz lies along 4 different directions.", "By Löwdin's projections, Mn's d orbitals hold 5.20 electrons, and dxy + dx²−y² − (dxz + dyz)/2 − dz² is 0.00, with z along the axis of Vzz. These counts move charge from anions to cations, so they compare only between sites with like neighbours, and to about 0.03 electron. A positive imbalance makes Vzz more positive, but uneven p orbitals, which aren't counted, often outweigh it.", "Where the asymmetry is near 1, Vzz's sign and axis say little."]}, "run_times": {"this_property": ["r²SCAN+U+rVV10 single point with electric field gradients (112 atoms, 48 k-points, spin-polarised): 5.2 min on 16 vCPUs (AMD EPYC).", "r²SCAN+U+rVV10 single point (112 atoms, 48 k-points, spin-polarised): 6.7 min on 16 vCPUs (AMD EPYC).", "Together these used 3.2 vCPU-hours."]}}